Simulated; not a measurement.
{"formula": "LaCu2", "space_group": "P6/mmm", "property": "relaxed structure and ground state", "method": {"name": "revPBE+D3", "program": "dft", "in_general": "The crystal is relaxed with density functional theory in a plane-wave PAW code, using revPBE+D3, with spin. That is revPBE, a GGA functional, with the D3(BJ) correction for dispersion forces. DFT starts from a learned potential's guess (PET-MAD or PET-OMat) where that lies near the starting structure, and from the starting structure too where the guess goes far. A few collinear magnetic orders are tried wherever a moment survives, and the relaxation keeps the starting symmetry unless such an order lowers it. All this is at 0 K, for perfectly ordered crystals, without zero-point energy, spin–orbit coupling or a Hubbard U."}, "values": {"volume_Å3_per_atom": 19.35, "density_g_per_cm3": 7.61, "formation_energy_eV_per_atom": -0.06, "band_gap_eV": 0.0, "magnetic_order": "none"}, "structure": {"cell": {"a": 4.299, "c": 3.626}, "sites": [["La", "1a", 0, 0, 0], ["Cu", "2d", "1/3", "2/3", 0.5]], "relaxed_in": "revPBE+D3", "starting_structure": "a measured one from the Crystallography Open Database", "before_relaxation": {"space_group": "P6/mmm", "cell": {"a": 4.345, "c": 3.819}, "sites": [["La", "1a", 0, 0, 0], ["Cu", "2d", "1/3", "2/3", 0.5]]}}, "measured": ["Measured at an unlisted temperature: a = 4.345 Å and c = 3.819 Å (Cirafici and Palenzona, Journal of the Less-Common Metals 53, 199, 1977; COD 1524225). The relaxed volume is 7.0% smaller."], "notes_on_the_results": {"notes": ["Relaxed LaCu₂: space group P6/mmm, 3 atoms in the primitive cell, 19.35 Å³ per atom, 7.61 g/cm³", "Neighbours: La has 12 Cu at 3.07 Å and 2 La at 3.63 Å. Cu has 3 Cu at 2.48 Å and 6 La at 3.07 Å.", "Formation energy: −0.060 eV per atom, from double hcp La (space group P6_3/mmc) and fcc Cu (space group Fm-3m).", "Magnetism: no moments. No lower state came from starting with parallel or opposed spins.", "Band gap (revPBE+D3): none, so it is a metal. The density of states at the Fermi level, averaged over about 0.1 eV, is 0.61 per eV per atom."]}, "run_times": {"this_calculation": ["revPBE+D3 single point, 9 runs: from 2 s (3 atoms, 640 k-points, light settings) to 34 s (6 atoms, 384 k-points, spin-polarised, light settings) on 4 vCPUs (Intel Xeon), summing to 2.1 min.", "revPBE+D3 relaxation, 2 runs (3 atoms, 6 steps): 30 s (810 k-points) and 76 s (4,608 k-points) on 4 vCPUs (Intel Xeon).", "revPBE+D3 single point with band energies (3 atoms, 891 k-points, bands at 282 k-points): 6 s on 4 vCPUs (Intel Xeon).", "s-dftd3, D3 dispersion energies at several volumes (3 atoms): 2 s on 4 vCPUs (AMD EPYC).", "Together these used 16 vCPU-minutes."]}}